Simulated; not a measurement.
{"formula": "Ce6Mg23As", "space_group": "Fm-3m", "property": "magnetic ground state among collinear orders", "method": {"name": "r²SCAN", "program": "dft", "known_error": "On compounds of Ce, Yb and the actinides in our tests, it told rightly whether a magnet has a net moment or is an antiferromagnet in 29 of 41, and gave moments to 30 of 43 that have no magnetic order. Its competing phases and elements may have used any of our builds. Put on one zero, their energies agreed within 0.13 meV per atom in nine of ten, but about one magnetic run in fifty ended in another state."}, "notes": ["The moments are spins alone, and a site's is that within a sphere whose radius is about 0.4 of its atom's shortest bond.", "The polarisation is averaged over about 0.1 eV.", "r²SCAN leaves the 4f electron of trivalent Ce at the Fermi level, which can make an insulator a metal. A partly filled 4f shell has several states in r²SCAN, and a calculation can end in one that is up to 0.1 eV per atom above the lowest.", "r²SCAN can give a metal moments that are too large, or that the real one lacks, and can choose the wrong order.", "The moment on Ce is the spin alone, without the orbital moment, which opposes the spin and is usually larger."], "caution": "Some of these results are doubtful; see the notes after them.", "values": {"magnetic_order": "ferromagnetic", "kind_of_order_is_decided_in_this_method": false, "net_moment_μB_per_formula_unit": 7.97, "magnetisation_T": 0.12, "site_moments_μB": {"Ce": 1.07, "As": -0.04}, "spin_polarisation_at_fermi_level_percent": 13, "list_of_orders": [{"order": "parallel spins", "energy_meV_per_magnetic_atom": 0}, {"order": "spins opposed in 1/3 of the Ce–Ce pairs at 4.22 Å and 1/3 at 6.08 Å", "energy_meV_per_magnetic_atom": 1.6}, {"order": "spins opposed in 2/3 of the Ce–Ce pairs at 4.22 Å and 2/3 at 6.08 Å", "energy_meV_per_magnetic_atom": 1.9}, {"order": "spins opposed in 2/3 of the Ce–Ce pairs at 4.22 Å and none at 6.08 Å", "energy_meV_per_magnetic_atom": 2.6}]}, "structure": {"cell": {"a": 14.567}, "sites": [["Ce", "24e", 0.295, 0, 0], ["Mg", "4a", 0, 0, 0], ["Mg", "24d", 0, 0.25, 0.25], ["Mg", "32f", 0.1221, 0.1221, 0.1221], ["Mg", "32f", 0.3281, 0.3281, 0.3281], ["As", "4b", 0.5, 0.5, 0.5]], "relaxed_in": "r²SCAN", "starting_structure": "a measured one from the Crystallography Open Database"}, "ground_state": {"method": "r²SCAN", "program": "dft", "energy_above_hull_meV_per_atom": 0}, "notes_on_the_results": {"notes": ["By their coarse meshes of k-points, the list's energies can be several meV off.", "The magnetic order is undecided, since the lowest states are too close to rank with confidence. One of them has a net moment of 2.7 μB per formula unit, and the values are for another.", "This is the lowest state found from 12 collinear starts. The list's distances and energies, per Ce, are from rougher runs with fewer k-points, on the structure relaxed from parallel spins. With the full k-points, and relaxed only where that promised a gain, the best other state (spins opposed in 2/3 of the pairs at 4.22 Å and 2/3 at 6.08 Å) lies 0.9 meV per Ce higher. The list leaves out further states, from +3.2 up."]}}